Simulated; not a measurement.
{"formula": "YHfAu6", "space_group": "Pmm2", "property": "Mössbauer parameters", "of": {"nucleus": "197Au"}, "method": {"name": "r²SCAN", "program": "dft", "known_error": "Those of linear gold(I) were 11 to 38% too small, and those of square-planar gold(III) up to 1.9 mm/s off, most of all where the measured one is near zero."}, "notes": ["Spin–orbit coupling is left out, which can move the gradients at and beside Hf and Au. In our tests it moved some heavy elements' by next to nothing, and Bi's in Bi₂Se₃ by over half.", "Where the asymmetry is near 1, the signs and Vzz's axis say little.", "The line was fitted to shifts from −1.47 to +2.45 mm/s, so one outside that range may be further off."], "values": {"sites": {"Au1": {"isomer_shift_mm_per_s": null, "quadrupole_splitting_mm_per_s": -1.19, "Vzz_1e21_V_per_m2": -10.4, "asymmetry": 0.72, "Vzz_axis": "along c"}, "Au2": {"isomer_shift_mm_per_s": null, "quadrupole_splitting_mm_per_s": 1.31, "Vzz_1e21_V_per_m2": 12.0, "asymmetry": 0.4, "Vzz_axis": "along a"}, "Au3": {"isomer_shift_mm_per_s": null, "quadrupole_splitting_mm_per_s": 0.77, "Vzz_1e21_V_per_m2": 6.79, "asymmetry": 0.65, "Vzz_axis": "at 85° to its shortest bond (to Au)"}, "Au4": {"isomer_shift_mm_per_s": null, "quadrupole_splitting_mm_per_s": 0.79, "Vzz_1e21_V_per_m2": 6.67, "asymmetry": 0.85, "Vzz_axis": "towards a neighbouring Au"}}}, "structure": {"cell": {"a": 4.894, "b": 6.166, "c": 4.998}, "sites": [["Y", "1a", 0, 0, 0], ["Hf", "1d", 0.5, 0.5, 0.3158], ["Au", "1b", 0, 0.5, 0.0062], ["Au", "1c", 0.5, 0, 0.3346], ["Au", "2g", 0, 0.2664, 0.4971], ["Au", "2h", 0.5, 0.2584, 0.8225]], "relaxed_in": "r²SCAN", "starting_structure": "a calculated one from the Open Quantum Materials Database"}, "ground_state": {"method": "r²SCAN", "program": "dft", "energy_above_hull_meV_per_atom": 1, "magnetic_order": "none"}, "notes_on_the_results": {"notes": ["The parameters are for atoms at rest. Velocities are for the γ ray of 77.3 keV. The splitting has the sign of eQVzz, for the ground level's tabulated quadrupole moment Q of +547 mb (Stone, IAEA, INDC(NDS)-0833, 2021). A site's number counts its element's sites in the structure's order.", "At Au1 the isomer shift comes out as +3.01 mm/s.", "At Au2 the isomer shift comes out as +2.56 mm/s.", "At Au3 the isomer shift comes out as +3.38 mm/s.", "At Au4 the isomer shift comes out as +3.46 mm/s.", "By Löwdin's projections in the DFT code, Au1's d orbitals hold 9.64 electrons, and dxy + dx²−y² − (dxz + dyz)/2 − dz² is −0.01, with z along the axis of Vzz; Au2's d orbitals hold 9.65 electrons, and dxy + dx²−y² − (dxz + dyz)/2 − dz² is −0.01, with z along the axis of Vzz; Au3's d orbitals hold 9.65 electrons, and dxy + dx²−y² − (dxz + dyz)/2 − dz² is −0.03, with z along the axis of Vzz. These counts move charge from anions to cations, so they compare only between sites with like neighbours, and to about 0.03 electron. A positive imbalance makes Vzz more positive, but uneven p orbitals, which aren't counted, often outweigh it.", "The isomer shift is against a source in Pt, from the density at the nucleus by a straight line that is fitted to the measured shifts of 12 sites. It misses those by nearly a fifth of their range, so the shift isn't given as a value."]}, "run_times": {"this_property": ["r²SCAN single point with electric field gradients (8 atoms, 2,592 k-points): 3.4 min on 4 vCPUs (Intel Xeon).", "r²SCAN single point with electric field gradients on a coarser k-mesh as a check (8 atoms, 1,260 k-points): 2.0 min on 4 vCPUs (Intel Xeon).", "r²SCAN single point (8 atoms, 588 k-points): 70 s on 4 vCPUs (AMD EPYC).", "Together these used 26 vCPU-minutes."]}}